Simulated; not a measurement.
{"formula": "K2Pt(NO2)4Cl2", "space_group": "P2_1/c", "property": "band gap under pressure", "method": {"name": "r²SCAN, from cells of slightly less and more volume with the shape and atoms relaxed, at 0 K", "program": "dft", "known_error": "In our tests of r²SCAN on nine mostly stiff crystals without moments, the gap's dE/d ln V was on average 1.0 eV from the measured one and its dE/dP 7 meV per GPa, though a soft crystal's error per GPa can be many times that."}, "notes": ["The slopes leave out spin–orbit coupling, which can change them.", "The remaining notes are on the crystal's structure and ground state.", "A real form can lie above another if it is made at high pressure or temperature. DFT can also misrank two forms, as r²SCAN puts rutile above anatase, and hcp Co above bcc.", "In our tests on compounds of Rh, Ir, Pd, Pt or Au with oxygen or a halogen, the gap in r²SCAN was typically 30 to 50% narrower than HSE06's, which may itself be too wide."], "caution": "Some of these results are doubtful; see the notes after them.", "values": {"gap_slope_with_pressure_meV_per_GPa": -59.3, "gap_slope_with_log_volume_eV": 0.88, "least_direct_gap_slope_with_log_volume_eV": 0.88, "hydrostatic_bulk_modulus_GPa": 14.8}, "structure": {"cell": {"a": 7.66, "b": 9.706, "c": 8.693, "beta": 117.67}, "sites": [["K", "4e", 0.3505, 0.0203, 0.7095], ["Pt", "2a", 0, 0, 0], ["N", "4e", 0.1316, -0.0022, 0.2702], ["N", "4e", 0.2006, 0.657, 0.5239], ["Cl", "4e", 0.2318, 0.1643, 0.0168], ["O", "4e", 0.0289, 0.4938, 0.843], ["O", "4e", 0.2026, 0.7412, 0.1066], ["O", "4e", 0.3116, -0.0112, 0.3515], ["O", "4e", 0.3165, 0.64, 0.4649]], "relaxed_in": "r²SCAN", "starting_structure": "a measured one from the Crystallography Open Database"}, "ground_state": {"method": "r²SCAN", "program": "dft", "energy_above_hull_meV_per_atom": 29, "band_gap_eV": 2.28, "band_gap_with_spin_orbit_eV": 2.31, "magnetic_order": "none"}, "notes_on_the_results": {"notes": ["With 2% less and more volume (steps of 0.02 in ln V), and the shape and atoms relaxed, the pressure changes by +0.32 and −0.27 GPa, which is a bulk modulus of 14.8 GPa. Each 1% of volume changes a by 0.23%, b by 0.59% and c by 0.22%, and the angles too.", "The r²SCAN gap changes by −16 meV when squeezed and by +19 meV when stretched, so dE/d ln V is 0.88 eV and dE/dP is −59.3 meV per GPa.", "The gap stays direct, so the least direct gap has nearly the same slope.", "A slope of under 1 eV in the volume is within the method's error, so even its sign is unsure.", "The remaining notes are on the crystal's structure and ground state.", "The crystal's relaxation moved far from the starting structure.", "Its cell's c ends 8% shorter than in the measured structure from which it began, which is beyond the usual error.", "Started from a learned potential's guess instead, DFT relaxes the crystal into another form, with space group P2_1/c and 16.39 Å³ per atom, which is 17 meV per atom lower.", "Another structure of this formula, one from the Materials Project in space group P2_1/c too but with its atoms arranged differently, lies 17 meV per atom below the crystal."]}, "run_times": {"this_property": ["r²SCAN relaxation in a fixed cell, 7 runs (34 atoms, 90 k-points): from 30 s (3 steps) to 69 s (7 steps) on 16 vCPUs (AMD EPYC), summing to 5.3 min.", "r²SCAN single point with band energies, 3 runs (34 atoms, 20 k-points): from 16 s (bands at 28 k-points) to 25 s (bands at 72 k-points) on 16 vCPUs (AMD EPYC), summing to 64 s.", "Together these used 1.7 vCPU-hours."]}}